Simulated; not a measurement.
{"formula": "La2AuO2", "space_group": "I4/mmm", "property": "electric field gradients and quadrupole couplings", "method": {"name": "r²SCAN", "program": "dft", "known_error": "These runs use's own PAW data, which differ from the ground state's."}, "notes": ["The gradients are for atoms at rest. Vzz is the tensor's principal value of largest size. A coupling is the size of eQVzz/h, for the isotope's tabulated quadrupole moment Q (Stone, IAEA, INDC(NDS)-0833, 2021).", "Spin–orbit coupling is left out, which can move the gradients at and beside Au. In our tests it moved some heavy elements' by next to nothing, and Bi's in Bi₂Se₃ by over half."], "caution": "Some of these results are doubtful; see the notes after them.", "values": {"sites": {"La": {"Vzz_1e21_V_per_m2": 4.34, "asymmetry": 0.0, "isotope": "139La", "quadrupole_coupling_size_MHz": 21.6, "highest_NQR_line_MHz": 4.63}, "Au": {"Vzz_1e21_V_per_m2": 33.5, "asymmetry": 0.0, "Vzz_axis": "along c", "isotope": "197Au", "quadrupole_coupling_size_MHz": 444, "highest_NQR_line_MHz": 222}, "O": {"Vzz_1e21_V_per_m2": 0.54, "asymmetry": 0.0, "isotope": "17O", "quadrupole_coupling_size_MHz": 0.333, "highest_NQR_line_MHz": 0.1}}}, "structure": {"cell": {"a": 4.081, "c": 12.754}, "sites": [["La", "4e", 0, 0, 0.3454], ["Au", "2a", 0, 0, 0], ["O", "4d", 0, 0.5, 0.25]], "relaxed_in": "r²SCAN", "starting_structure": "a calculated one from the Open Quantum Materials Database"}, "ground_state": {"method": "r²SCAN", "program": "dft", "energy_above_hull_meV_per_atom": 0, "magnetic_order": "none"}, "notes_on_the_results": {"notes": ["By Löwdin's projections in the DFT code, Au's d orbitals hold 9.74 electrons, and dxy + dx²−y² − (dxz + dyz)/2 − dz² is −0.02, with z along the axis of Vzz. These counts move charge from anions to cations, so they compare only between sites with like neighbours, and to about 0.03 electron. A positive imbalance makes Vzz more positive, but uneven p orbitals, which aren't counted, often outweigh it.", "The gradient at Au is less sure than the known error says. Those of linear gold(I) were 11 to 38% too small, and those of square-planar gold(III) up to 1.9 mm/s off, most of all where the measured one is near zero.", "At La and O, a coarser mesh of k-points may change the gradient by up to a quarter, or by 0.04 × 10²¹ V/m² where it is small."]}, "run_times": {"this_property": ["r²SCAN single point with electric field gradients (5 atoms, 4,000 k-points): 36 s on 4 vCPUs (Intel Xeon).", "r²SCAN single point with electric field gradients on a coarser k-mesh as a check (5 atoms, 1,728 k-points): 16 s on 4 vCPUs (Intel Xeon).", "r²SCAN single point (5 atoms, 800 k-points): 10 s on 4 vCPUs (AMD EPYC).", "Together these used 4.1 vCPU-minutes."]}}